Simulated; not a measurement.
{"film": "amorphous InGaZnO₄ of low density (4.75 g/cm³)", "defect": "one Cl in place of an O", "series": "Cl atoms in place of O in amorphous InGaZnO₄ of low density (4.75 g/cm³), from site to site", "method": "Plane-wave PAW DFT in our DFT code, at the one k-point (¼, ¼, ¼) and at the film's own fixed lattice. r²SCAN found the structures, with the middle of a smooth cutoff at 330 eV in the searches and then at 540 eV. HSE06, DD-PBE0 and HISS are single points at those structures, at 510 eV. DD-PBE0 has 1/ε∞ = 0.337 of exact exchange, by the film's calculated ε∞, and HISS is a double range-separated hybrid. An even number of electrons was relaxed without spin, and then tested for a lower magnetic state in r²SCAN, but not in the hybrids. \"HSE06, relaxed\" is no single point, but has each structure converged again in HSE06. At each charge DFT relaxed starting structures about the site. Where a first round of those gave a form of the wanted sort, with an even number of electrons, a learned potential proposed more. The lowest form of that sort was taken, which needn't be the lowest in the cell. Where hops were searched, it then settled, step by step, into any lower minimum that it reaches with its charge kept, either over less than 0.2 eV or, if that minimum is no hop away, by a way no higher than its lowest hop. The film wasn't annealed about it. At +1 it's the ion Cl⁻ at the chosen O's site, or within 2.5 Å of it. At −1, r²SCAN searched for a form that traps two further electrons on metals, of which one lies within 4.2 Å of that site or of the ion. Where there is none, or the level (+1/−1) lies over the conduction edge, it's a shallow donor as far as this search shows, and any such trap is at most metastable. Its starts had the ion at or beside its site, so that form and level are for an ion that has had no time to diffuse away. Parting into a neutral vacancy and a distant ion is often lower, and is estimated apart, where both were calculated. That adds the vacancy's formation energy to that of the added ion that is its cell's lowest in r²SCAN, with no interaction or barrier. Charge 0 wasn't searched, since all three traps of one electron that we tested gave it to the band in a larger cell. A formation energy has the Fermi level at the same method's conduction edge, counts Cl from ½Cl₂ and O from ½O₂ at rest, and has Kumagai and Oba's correction for a charge's images. A level (q/q′) is the Fermi level at which those charges' lowest forms tie. Unless they say otherwise, levels are counted from the same method's conduction edge in the perfect cell, with its atoms at rest, so a positive one is in the band. The valence edge is that cell's highest filled level, and a level under it means that the holes would rather be in the band. Two charges' forms may lie at different places, and what is calculated from both then includes the energy of that move. The edges are from a 2×2×2 mesh through Γ. Electrons that spread over more than a quarter of the atoms are the band's, and give no value. Atoms' charges and spins, lengths and harmonic wavenumbers are r²SCAN's, the last with all but the defect's own atoms held. A free energy adds the ideal gases, those atoms' modes and an O₂'s spin states, less the chosen O's three modes for each O of the film that those atoms include or replace, and no other change in the film's vibrations or edges. To see whether the glass itself had relaxed, each of r²SCAN's forms was undone and relaxed, which can miss a gain. A form one hop away wasn't, and may include one. It's the end of a hop that was recorded, and others may end lower. In, Ga and Zn count as bonded to O, F or N within 2.65, 2.35 and 2.5 Å, and to Cl within 0.35 more. Two anions are bonded within 2.1 Å, or 2.3 with Cl. A metal's count of O leaves out an added O₂. Its bond to O is broken or made if it passes that length by 0.15 Å on both sides. Coordinates are in Å from the middle of the defect's anions, or from the O that has most of a lone hole, as are a form's distances to the chosen site and to other forms. The film's change leaves out any atom that is added or taken out, with its bonds.", "film's_making": "The film is modelled by 8 cubic, periodic and stoichiometric cells of 168 atoms, with no surface and no hydrogen of their own. A learned potential cooled each from a melt, at 10 K/ps from 1,900 to 700 K, in a swollen box that it then released, which left it less dense, with wider voids. r²SCAN relaxed the cells to zero pressure, though a cube keeps a shear stress of about 1 GPa, and aged them: it put a vacancy (neutral, and +2) or a proton at each O, or a hydride beside each metal atom, relaxed, undid that and relaxed again, and kept any form that was over 0.04 eV lower with no O–O or metal–metal bond. A wider search can still find lower ones. A sputtered or ALD film isn't made so, and its structure may differ.", "known_errors": "At 30 sites of ten such defects in three compositions, r²SCAN's search was repeated with up to twice the starts and other random shakes. Of their 55 forms, 51 kept their energy within 0.05 eV. The other four differed by 0.3 to 0.5 eV (20 to 35% of r²SCAN's mean gap), two each way, so a search can miss a lower form. The two that fell were among the five traps beside F or Cl, so the level (+1/−1) may well be too high, there by 0.15 eV. In cells four times as large, relaxed again in r²SCAN at the lower cutoff and with no new search, 55 formation energies moved by 0.13 eV, and 39 levels by 0.12 (root mean squares; both about 9% of that gap). Those of charged added O, of two holes and of two trapped electrons moved by up to 0.5. At the same structures, 16 r²SCAN levels differed in VASP by 0.04 eV, and 47 formation energies by 0.08 (root mean squares; 3 and 6% of that gap). At 15 sites this defect's formation energy at +1 was higher there, by 0.13 eV (9%) on average, for a reason that we haven't traced. From each method's conduction edge, 27 two-electron levels of added O, and of N, F or Cl in an O's place, lay on average 0.60 eV higher in r²SCAN than in the RPA with G₀W₀'s edge, and 0.42 higher in HSE06 (20 and 14% of G₀W₀'s gap). DD-PBE0's and HISS's differed from the RPA's by 2 and 4% of it (root mean squares).", "lab_check": "No energy or level of this defect in an amorphous film was compared with a measurement, so those and their trends with composition are unchecked. In crystals, the enthalpies of making ZnCl₂, GaCl₃ and InCl₃ from their metals' oxides and Cl₂, with O₂ given off, were compared with measured ones, at 298 K and with r²SCAN's harmonic modes. HSE06's were 0.06 eV off for each Cl (a root mean square; 25% of these small enthalpies), within our bar of 0.2 eV, r²SCAN's 28%, DD-PBE0's 24% and HISS's 9%. HSE06's changes between metals were off by 12% of the measured changes, within our bar of 50%. None has dispersion, which would lower these open crystals, so errors may cancel there. HSE06's gap of amorphous InGaZnO₄ is 21% under measured ones, and DD-PBE0's and HISS's are 8 to 9% over.", "cell": {"atoms": "In24 Ga24 Zn24 O96", "side_Å": 13.71, "film's_density_g/cm³": 4.75}, "site": "cell 4, site 97 (In2Zn), an O that was chosen at random, apart from its cell's others", "that_O_in_the_perfect_film": {"its_metals_(and_how_many_O_each_has)": "Zn at 2.06 Å (4 O), In at 2.07 Å (4 O), In at 2.09 Å (5 O)", "Bader_charge_e": -1.24, "electron's_potential_energy_over_the_mean_at_O_eV": 0.13, "atoms_within_3.5_Å_of_it_xyz": "O 0.00 0.00 0.00; Zn 0.60 0.12 1.97; In 2.00 0.35 -0.41; In -1.49 -0.80 -1.23; O 1.99 1.35 1.41; O 0.78 -1.92 1.95; Zn -1.14 -2.02 1.71; O -2.75 -0.98 0.58; O 2.66 -1.64 -0.51; O -0.30 -2.25 -2.26; O -2.35 0.44 -2.53"}, "cell's_gap_eV": {"r²SCAN": 1.08, "HSE06": 2.24, "DD-PBE0": 3.78, "HISS": 3.04, "HSE06, relaxed": 2.31}, "calculated_static_permittivity_in_the_correction": 8.0, "charges": [{"charge": "+1", "starting_structures": "23", "it_is": "a chloride ion", "its_anions": [{"atom": "Cl", "its_metals_(and_how_many_O_each_has)": "Zn at 2.28 Å (3 O), In at 2.71 Å (4 O)", "Bader_charge_e": -0.64}], "from_the_chosen_site_Å": 0.48, "film's_change": {"furthest_move": "In by 2.70 Å", "move_over_0.5_Å": "2 In, 8 O, 4 Zn and 1 Ga", "bonds_broken": "2 Zn–O", "bonds_made": "3 In–O, 1 Ga–O and 2 Zn–O"}, "atoms_within_3.5_Å_xyz": "Cl 0.00 0.00 0.00; Zn 1.37 -0.57 1.72; In -1.75 -1.41 -1.51; Zn -0.94 -2.39 1.51; O -2.72 -1.64 0.39; O 1.00 -2.51 1.75; O -2.01 0.17 -2.67", "its_own_atoms'_wavenumbers_cm⁻¹": [246, 142, 73], "formation_energy_eV": {"r²SCAN": 0.4, "HSE06": 0.96, "DD-PBE0": 1.58, "HISS": 1.47, "HSE06, relaxed": 0.96}, "of_which_the_images'_correction_in_r²SCAN_eV": 0.11, "to_add_for_a_free_energy_eV": {"against": "1 bar of Cl₂ and 0.2 bar of O₂"}}, {"charge": "−1", "starting_structures": "32, of which 13 shared their charge with a band, or had no bond to hold it", "it_is": "a chloride ion, with two electrons trapped near it", "its_anions": [{"atom": "Cl", "its_metals_(and_how_many_O_each_has)": "Zn at 2.21 Å (3 O)", "Bader_charge_e": -0.67}], "trapped_electrons": {"in_a_bond_whose_level_is_mixed_with_r²SCAN's_highest_valence_state,_or_lies_under_it": "In with 3 O (and gains 0.63 e), In with 3 O (and gains 0.48 e)", "closest_of_those_metals": "In–In at 2.77 Å, against 3.76 in the perfect film"}, "from_the_chosen_site_Å": 1.92, "film's_change": {"furthest_move": "In by 1.72 Å", "move_over_0.5_Å": "1 In and 1 Zn", "bonds_broken": "2 In–O and 1 Zn–O", "bonds_made": "1 In–O"}, "atoms_within_3.5_Å_xyz": "Cl 0.00 0.00 0.00; Zn 1.55 -1.06 1.18; O -2.74 0.21 1.35; O -1.90 -2.40 -0.29; O 3.09 -0.22 0.40; O -2.10 1.57 -1.71; Ga -2.46 -1.60 1.27; Ga -3.12 1.09 -0.25; Zn -0.34 -3.24 0.64; In 2.90 -0.96 -1.53; In 0.66 -1.38 -3.10", "its_own_atoms'_wavenumbers_cm⁻¹": [281, 128, 86], "trapped_electrons'_Kohn–Sham_level_from_the_conduction_edge_eV": {"HSE06": -1.79, "DD-PBE0": -3.14, "HISS": -2.38, "HSE06, relaxed": -1.84}, "formation_energy_eV": {"r²SCAN": 1.07, "HSE06": 0.81, "DD-PBE0": 0.2, "HISS": 0.65, "HSE06, relaxed": 0.78}, "of_which_the_images'_correction_in_r²SCAN_eV": 0.15, "to_add_for_a_free_energy_eV": {"against": "1 bar of Cl₂ and 0.2 bar of O₂", "100 °C": -0.06}}], "between_the_charges'_forms_in_r²SCAN_Å": {"+1 and −1": 1.5}, "levels_from_the_conduction_edge_eV": {"(+1/−1)": {"r²SCAN": 0.33, "HSE06": -0.08, "DD-PBE0": -0.69, "HISS": -0.41, "HSE06, relaxed": -0.09}}, "stablest_of_these_charges_at_the_conduction_edge,_before_any_hop": {"r²SCAN": "+1", "HSE06": "−1", "DD-PBE0": "−1", "HISS": "−1", "HSE06, relaxed": "−1"}, "those_methods_agree_on_it": false, "formation_energy_of_this_site's_bare_vacancy,_before_any_settling_elsewhere,_by_charge_eV": {"+2": {"r²SCAN": 3.17, "HSE06": 3.51, "DD-PBE0": 4.76, "HISS": 4.3, "HSE06, relaxed": 3.56}, "0": {"r²SCAN": 2.54, "HSE06": 2.26, "DD-PBE0": 2.36, "HISS": 2.56, "HSE06, relaxed": 2.26}}, "energy_of_filling_it_from_½Cl₂,_with_electrons_at_the_conduction_edge_eV": {"from charge 0 to +1": {"r²SCAN": -2.14, "HSE06": -1.29, "DD-PBE0": -0.79, "HISS": -1.09, "HSE06, relaxed": -1.29}, "from charge +2 to +1": {"r²SCAN": -2.77, "HSE06": -2.54, "DD-PBE0": -3.18, "HISS": -2.83, "HSE06, relaxed": -2.6}}, "if_it_parts_into_that_vacancy_and_a_distant_ion": {"added_ions_compared_in_this_cell": 1, "formation_energy_of_the_lowest_at_−1_eV": {"r²SCAN": -2.5, "HSE06": -2.59, "DD-PBE0": -3.31, "HISS": -3.08}, "its_sum_with_the_neutral_vacancy's_eV": {"r²SCAN": 0.03, "HSE06": -0.33, "DD-PBE0": -0.94, "HISS": -0.52}, "that_sum_over_the_searched_form_at_−1_eV": {"r²SCAN": -1.03, "HSE06": -1.14, "DD-PBE0": -1.15, "HISS": -1.17}, "level_(+1/−1)_with_that_sum,_from_the_conduction_edge_eV": {"r²SCAN": -0.18, "HSE06": -0.65, "DD-PBE0": -1.26, "HISS": -1.0}}, "notes": ["At charge +1, this is the form into which it settled while its hops were searched, 0.24 eV under the first search's lowest in r²SCAN. ", "At charge −1 the ion lies 1.9 Å from its site, so that form may be better seen as an added ion near a neutral vacancy.", "At charge +1, the film doesn't go back once the defect is undone, but in r²SCAN stays 0.06 eV over where it began.", "In r²SCAN it's a shallow donor here, unless the ion can leave its site behind, and this form at −1 is at most metastable."], "note_on_the_runs": "A run of rough relaxations has up to four, with the time of all and the steps of the longest.", "run_times": ["rough r²SCAN relaxations of a search, in our DFT code, 26 runs (168 atoms): 182 to 1,056 s each on 4 vCPUs (AMD EPYC, Intel Xeon).", "relaxations with a learned potential, and not DFT (168 atoms): 5 s on one shared H100.", "r²SCAN relaxation and single point, in our DFT code, 4 runs (168 atoms): 274 to 679 s each on 8 vCPUs (AMD EPYC, Intel Xeon).", "single points in HSE06, DD-PBE0, HISS, with the search for lower states, in our DFT code, 4 runs (168 atoms): 42 to 44 s each on one H100.", "HSE06 relaxation and single point, in our DFT code, 4 runs (168 atoms): 26 to 32 s each on one H100.", "r²SCAN force constants by finite differences, in our DFT code, 4 runs (168 atoms): 205 to 890 s each on 8 vCPUs (AMD EPYC, Intel Xeon).", "the molecule Cl₂ in each method, with its modes, in our DFT code (2 atoms): 190 s on 8 vCPUs (Intel Xeon).", "the molecule O₂ in each method, in our DFT code (2 atoms): 75 s on one H200.", "rough r²SCAN relaxations of a search, in our DFT code (168 atoms): 8 s on one H200.", "r²SCAN relaxation and single point, in our DFT code (168 atoms): 14 s on one H200.", "single points in r²SCAN, HSE06, DD-PBE0, HISS, with the search for lower states, in our DFT code (168 atoms): 135 s on one H200.", "single points in HSE06, with the search for lower states, in our DFT code (168 atoms): 42 s on one H200."]}